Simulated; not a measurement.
{"formula": "Tl2Sr(SeO3)2", "space_group": "C2/m", "property": "spin–orbit splittings at the band edges", "method": {"name": "r²SCAN with spin–orbit coupling", "program": "dft", "known_error": "In our tests on 11 semiconductors with no atom heavier than tellurium, r²SCAN's split-off energies were typically 5% under the measured ones (in Carrier and Wei, arXiv:cond-mat/0403409), while its gaps are usually too narrow, and its spin splittings have had only one test against measurement (Sakano et al., arXiv:1205.3005)."}, "notes": ["The bands, and so the gap, were made self-consistent with spin–orbit coupling, with no atom moved.", "The crystal has an inversion, which with time reversal keeps every level twofold, so no band's spins are split.", "Coordinates of k are in the reciprocal axes of the conventional cell.", "The remaining notes are on the crystal's structure and ground state.", "The gap in r²SCAN+rVV10 is typically 20 to 30% too narrow, by our tests.", "With spin–orbit coupling a gap in r²SCAN+rVV10 is usually too narrow, so it needn't be nearer the real one than the gap without."], "caution": "The crystal's structure or ground state is in some doubt; see the notes after the results.", "values": {"r²SCAN_gap_without_the_coupling_eV": 2.71, "r²SCAN_gap_with_the_coupling_eV": 2.58, "valence_top_at": "near k = (0.99, 0.01, 0.01)", "conduction_bottom_at": "zone-boundary point k = (1, 0, −0.5)", "valence_spin_splitting_meV": 0, "valence_spin_splitting_coefficient_α_eV_Å": 0, "conduction_spin_splitting_meV": 0, "conduction_spin_splitting_coefficient_α_eV_Å": 0}, "structure": {"cell": {"a": 9.6, "b": 6.236, "c": 7.277, "beta": 111.92}, "sites": [["Tl", "4i", 0.2145, 0, 0.6533], ["Sr", "2a", 0, 0, 0], ["Se", "4i", 0.4148, 0, 0.2562], ["O", "4i", 0.2706, 0, 0.0349], ["O", "8j", 0.0248, 0.2887, 0.2475]], "relaxed_in": "r²SCAN+rVV10", "starting_structure": "a calculated one from the Alexandria database"}, "ground_state": {"method": "r²SCAN+rVV10", "program": "dft", "energy_above_hull_meV_per_atom": 55, "magnetic_order": "none"}, "notes_on_the_results": {"notes": ["Without the coupling, neither edge is a threefold level that lies clear of the other bands, so no split-off energy is given.", "The remaining notes are on the crystal's structure and ground state.", "The crystal's relaxation moved far from the starting structure."]}, "run_times": {"this_property": ["r²SCAN single point, 2 runs (11 atoms): 11 s (48 k-points) and 19 s (192 k-points) on 4 vCPUs (Intel Xeon).", "r²SCAN single point with band energies (11 atoms, 48 k-points, bands at 107 k-points): 11 s on 16 vCPUs (Intel Xeon).", "r²SCAN single point with band energies, 2 runs (11 atoms, 48 k-points, bands at 33 k-points): 11 to 15 s each on 4 vCPUs (Intel Xeon).", "r²SCAN+SOC single point with band energies (11 atoms, 48 k-points, with a search for the band edges over many further k-points): 12 s on 16 vCPUs (Intel Xeon).", "Together these used 9.9 vCPU-minutes."]}}